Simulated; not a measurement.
{"formula": "CsAg2YBr6", "space_group": "R3", "property": "refractive index and optical absorption", "method": {"name": "r²SCAN+rVV10 by independent particles, moved to HSE06's gap, without excitons, local fields, phonons or spin–orbit coupling", "program": "dft", "known_error": "In our tests on 54 crystals with direct gaps over 1.2 eV, it missed the refractive index measured below the gap by 3% on average, while Abbe numbers were about a quarter too high, and absorption near the edge was often only half the measured."}, "notes": ["The onsets share the error of HSE06's gap. In our tests on 80 compounds of Cu or Ag, HSE06 missed the measured gap by 0.35 eV on average, and was usually too narrow.", "Coordinates of k are in the reciprocal axes of the conventional cell.", "The remaining notes are on the crystal's structure and ground state.", "r²SCAN+rVV10 puts Cu's and Ag's filled d levels too high, so such a compound's gap is typically 1 to 2 eV too narrow, and can close."], "caution": "The crystal's structure or ground state is in some doubt; see the notes after the results.", "structure": {"cell": {"a": 7.359, "c": 20.321}, "sites": [["Cs", "3a", 0, 0, 0], ["Ag", "3a", 0, 0, 0.2044], ["Ag", "3a", 0, 0, 0.7303], ["Y", "3a", 0, 0, 0.5431], ["Br", "9b", -0.0014, 0.6555, 0.138], ["Br", "9b", 0.128, 0.3355, 0.2988]], "relaxed_in": "r²SCAN+rVV10", "starting_structure": "a calculated one from the Alexandria database"}, "values": {"refractive_index_at_long_wavelengths": 1.93, "electronic_permittivity": 3.74, "refractive_index_at_589_nm": 1.99, "refractive_index_at_589_nm_by_polarisation": {"across c": 1.99, "along c": 2.0}, "birefringence_at_long_wavelengths": 0.013, "birefringence_at_589_nm": 0.016, "abbe_number": 22, "onset_of_direct_absorption_at_1_per_μm_eV": 4.08, "onset_above_band_gap_eV": 0.89, "onset_of_direct_absorption_at_10_per_μm_eV": 4.28, "direct_absorption_at_589_nm_per_μm": 0, "efficiency_of_an_ideal_solar_cell_0.5_μm_thick_by_direct_absorption_percent": 0.3}, "ground_state": {"method": "r²SCAN+rVV10", "program": "dft", "energy_above_hull_meV_per_atom": 56, "magnetic_order": "none"}, "notes_on_the_results": {"notes": ["Every transition is moved up by 0.79 eV, which makes the least direct gap 3.30 eV, as in HSE06. The band gap in HSE06 is 3.19 eV, and without phonons nothing is absorbed between the two.", "The transition across r²SCAN+rVV10's least direct gap, at a point near k = (0, 0, 0.15), is weak: its Kane energy 2|p|²/m is 0.06 eV, as a mean over polarisations (0.08 across c and 0.00 along c). The first transition at that point whose mean Kane energy is 1 eV or more lies 1.11 eV higher.", "Direct absorption that is under 1 per μm, but can still matter in a thick piece, begins at the least direct gap of 3.30 eV.", "Some polarisation reaches 1 per μm at 4.02 eV, and at 4.17 eV all of them do, a spread of 0.14 eV. By axis, it is first reached at 4.02 eV across c and 4.17 eV along c.", "Up to 10 eV, the mean ε₂, smoothed by 0.1 eV, has peaks of 2.1 at 4.8 eV, 4.1 at 5.8 eV and 4.5 at 8.8 eV.", "Sunlight (AM1.5G) offers 1.1 mA/cm² above the band gap of 3.19 eV, of which a film 500 nm thick on a mirror, with no reflection at its front, absorbs 0.1 by direct transitions. With only the radiative loss of a perfect absorber with that gap, a film's efficiency would be 0.3%.", "The remaining notes are on the crystal's structure and ground state.", "The crystal's relaxation moved far from the starting structure."]}, "run_times": {"this_property": ["HSE06 single point with band energies (10 atoms, 3×3×3 k-mesh, bands at 6 k-points): 37 s on 16 vCPUs (Intel Xeon).", "r²SCAN+rVV10 single point with independent-particle optics (10 atoms, 4×4×4 k-mesh, 111 bands, k·p interpolation between the k-points): 67 s on 4 vCPUs (Intel Xeon).", "r²SCAN+rVV10 single point with independent-particle optics (10 atoms, 4×4×4 k-mesh, 1 k-point for the optics, 29 empty bands): 66 s on 4 vCPUs (Intel Xeon).", "Together these used 19 vCPU-minutes."]}}